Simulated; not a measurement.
{"formula": "Ca2VO4Cl", "space_group": "Pbcm", "property": "electronic permittivity and Born charges", "method": {"name": "HSE06 perturbation theory, with the ions held, on the structure from r²SCAN", "program": "dft", "known_error": "In our tests of HSE06 on 19 crystals without moments, the electronic permittivity was typically 2% from the measured one, and at worst 35% too low."}, "notes": ["The indices and the reflectance, at normal incidence, hold well below the gap and above the vibrations, and the polarisability is by Clausius and Mossotti's relation. A single permittivity is a mean over directions, and the single index and the reflectance follow from the mean electronic permittivity. The principal indices are listed lowest first, and the birefringence is their spread.", "Tensors have x along a and y in the plane of a and b, and a Born tensor is that of the atom at its site's listed position, with a row for each direction of the field. An element's sites are numbered in the structure's order.", "The structure's stability wasn't tested in HSE06.", "The remaining notes are on the crystal's structure and ground state.", "In our tests on thirteen oxides of pentavalent V, the gap in r²SCAN was from 13% narrower than the measured one to 30% wider, and more often wider."], "structure": {"cell": {"a": 6.291, "b": 7.13, "c": 11.036}, "sites": [["Ca", "4c", 0.1207, 0.25, 0], ["Ca", "4d", 0.3603, 0.528, 0.25], ["V", "4c", 0.6258, 0.25, 0], ["O", "8e", 0.2107, 0.5651, 0.0286], ["O", "8e", 0.464, 0.231, 0.624], ["Cl", "4d", 0.0146, 0.808, 0.25]], "relaxed_in": "r²SCAN", "starting_structure": "a measured one from the Crystallography Open Database"}, "values": {"electronic_permittivity": 3.21, "refractive_index": 1.79, "principal_refractive_indices": [1.775, 1.801, 1.803], "birefringence": 0.028, "reflectance_below_the_gap": 0.081, "electronic_polarisability_Å3_per_formula_unit": 12.5, "electronic_permittivity_tensor": [[3.24, 0, 0], [0, 3.15, 0], [0, 0, 3.25]], "born_charges_e": [{"site": "Ca1", "mean": 2.59, "tensor": [[3.04, 0, 0], [0, 2.64, 0.29], [0, 0.1, 2.08]]}, {"site": "Ca2", "mean": 2.54, "tensor": [[2.05, -0.6, 0], [-0.18, 2.56, 0], [0, 0, 3.02]]}, {"site": "V", "mean": 3.52, "tensor": [[3.64, 0, 0], [0, 3.32, -0.2], [0, -0.45, 3.58]]}, {"site": "O1", "mean": -1.86, "tensor": [[-1.9, -0.76, 0.14], [-0.99, -2.55, 0.28], [0.26, 0.37, -1.14]]}, {"site": "O2", "mean": -1.85, "tensor": [[-1.82, -0.27, 0.82], [-0.32, -1.21, 0.19], [0.86, 0.17, -2.51]]}, {"site": "Cl", "mean": -1.22, "tensor": [[-1.29, 0.33, 0], [0.34, -0.99, 0], [0, 0, -1.38]]}]}, "ground_state": {"method": "r²SCAN", "program": "dft", "energy_above_hull_meV_per_atom": 0, "magnetic_order": "none"}, "run_times": {"this_property": ["HSE06 single point (32 atoms, 8 k-points): 18 s on 16 vCPUs (Intel Xeon).", "HSE06 DFPT permittivity and Born charges with their ground state (32 atoms, 8 k-points, further k-points of its own for the field's response): 4.8 min on 16 vCPUs (Intel Xeon).", "Together these used 81 vCPU-minutes."]}}